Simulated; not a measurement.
{"title": "Dissociative adsorption, on bare Ta(110): SiH₃(NiPr₂) dissociates at its bond to NiPr₂", "sort": "dissociative adsorption", "process": "Steps of this sort occur in chemical vapour and atomic layer deposition. These molecules and this surface are one of many combinations that were calculated for comparison, and need not be a working process.", "equation": "SiH₃(NiPr₂) → SiH₃* + NiPr₂*", "notation": "A star marks what is bound to the surface. NiPr₂ is diisopropylamido.", "surface": "bare Ta(110)", "molecules": ["SiH₃(NiPr₂), (diisopropylamino)silane (DIPAS)"], "series": [{"series": "on several surfaces: SiH₃(NiPr₂) dissociates at its bond to NiPr₂", "what_changes": "the surface", "here": "bare Ta(110)"}, {"series": "on bare Ta(110): SiH₃L dissociates at its bond to L", "what_changes": "the ligand L", "here": "NiPr₂"}], "method": {"slab": "The slab was cut from the bulk crystal, with 4 atomic layers. The lowest 2 are held at the bulk's places. The cell has r²SCAN+rVV10's own lattice constants. For this record DFT relaxed all but the 32 held atoms of the slab's 64 (Ta₆₄), in a periodic cell of 11.41 by 11.41 Å at 109° (1.23 nm²) that is 25 Å high.", "dft": "Plane-wave PAW DFT in our DFT code, with a cutoff of 510 eV (around which the plane waves fade out), a 3×3 mesh of k-points shifted from Γ by 0.5 and 0.5 of a step, Gaussian smearing of 0.2 eV and a dipole correction. Each gas is one molecule in a box, at the same cutoff. Structures were converged on r²SCAN+rVV10's own forces, to 0.03 eV/Å unless a doubt says otherwise, by our optimiser, in which a learned potential only chooses the next point. Each energy is then a single point with a search for lower electronic states, magnetic ones included. The values in rev-vdW-DF2 and RPBE are such single points on r²SCAN+rVV10's structures, and not those methods' own minima or saddles. RPBE has no dispersion term, so can put a state that dispersion binds, as it does a large adsorbed molecule, far too high.", "search": "Paths were searched with the potential PET-MAD (PET-MAD-S 1.6, learned from r²SCAN without spin), with D3(BJ) added. From 4 choices of reacting atoms it relaxed 206 poses with the bonds half made, tried to climb from 33 of them to saddles, and drove the bonds from 20 other starts, and found 38 paths, repeats included. The choices were of these sorts: over one Ta atom; with the molecule's Si brought to a Ta atom bonded to ten Ta, and its N to a Ta atom bonded to ten Ta; with only the ligand brought to a Ta atom bonded to ten Ta. A second learned potential made 133 further searches for saddles and relaxed 200 poses of the adsorbed gas. 7 of the lowest paths were then tried in DFT. The record gives one that runs downhill from the gas if there is one, and otherwise the lowest, preferring those without side reactions. Each saddle has a negative curvature in DFT, and was followed down on both sides. A lower path, or another reaction altogether, may exist. Any barrier between the gas and the path's start wasn't searched for in DFT.", "zero_point_terms": "They are harmonic, from the vibrations of 10 atoms at and around the reacting bonds, with all the others held. Each is for r²SCAN+rVV10's own states, and needn't suit a method whose value is between others. None is given for a value whose free molecule isn't wholly among those atoms.", "warnings": "The optimiser's points go through the program's interface for dynamics, which can warn of a trajectory's energy whenever the search jumps to an unrelated structure. A real change of electronic state at a given structure shows against its single point, and is then listed as a doubt."}, "known_errors": ["This sort of step missed our check against measurements. Against 10 barriers from the gas to the dissociation of H₂, CH₄ and NH₃ on elemental metals, derived from experiments, r²SCAN+rVV10 was off by 0.34 eV on average (55% of their mean size), and too low in 9. Of 24 differences over 0.3 eV between those cases, r²SCAN+rVV10 had the right sign in 24, and was off by 0.26 eV (35%) on average. Most of the references are for a rigid face, where ours relaxes. That of H₂ on Ru is on the way in from the gas, where ours is a later saddle. No precursor was checked.", "In 97 random steps of this kind, searched with one potential, a second search with twice the tries found a path more than 0.1 eV lower, or one with no barrier, in 16, where barriers averaged 0.9 eV. Three slower ones hadn't ended, and neither search can find a mechanism that wasn't among its routes.", "On our structures, mostly of non-metals, VASP's single points repeated 133 of r²SCAN+rVV10's barriers to 0.008 eV on average (1% of their mean size), and 159 reaction energies to 0.012 eV (1%). A finer k-mesh moved such values by under 0.01 eV on average (under 1%), and by 0.17 eV at most.", "Energies are electronic ones, extrapolated to no smearing, with no zero-point, thermal or entropy terms and no spin–orbit coupling. They hold for this slab and coverage, and the slab's size wasn't varied for this case."], "doubts": ["Some of these results are doubtful; see the notes after them."], "reacting_bonds": {"site_and_mechanism": "over one Ta atom", "bonds_to_break": ["Si65–N72"], "pairs_that_the_search_drew_together": ["Si65–Ta50", "N72–Ta50"]}, "outcome": "One saddle was found on the path.", "values": [{"quantity": "barrier", "definition": "The energy of the saddle less that of the path's start.", "eV": {"r²SCAN+rVV10": 0.2, "rev-vdW-DF2": 0.2, "RPBE": 0.2}, "agreement": "The slab's 2 methods with dispersion span 0.00 eV, or 0% of r²SCAN+rVV10's value.", "zero_point_term_to_add_eV": {"r²SCAN+rVV10": -0.05}}, {"quantity": "saddle's energy from the gas", "definition": "The energy of the saddle less that of the reactants apart. It's negative where the saddle lies below the gas's level.", "eV": {"r²SCAN+rVV10": -2.77, "rev-vdW-DF2": -2.23, "RPBE": -0.61}, "agreement": "The slab's 2 methods with dispersion agree on the sign, and span 0.54 eV, or 19% of r²SCAN+rVV10's value. RPBE, without dispersion, has the same sign as r²SCAN+rVV10."}, {"quantity": "reverse barrier, with further reactions", "definition": "The energy of the saddle less that of the path's end. It isn't that of the equation as written, since other bonds have changed too (in the path's end, Ta50–H67, Ta50–H68, Ta51–Si65, Ta51–H68, Ta55–H68, Ta61–H67, Ta62–Si65, Ta62–H67 and 1 more formed, and Si65–H67 and Si65–H68 parted).", "eV": {"r²SCAN+rVV10": 1.69, "rev-vdW-DF2": 1.44, "RPBE": 1.22}, "agreement": "The slab's 2 methods with dispersion span 0.25 eV, or 15% of r²SCAN+rVV10's value.", "zero_point_term_to_add_eV": {"r²SCAN+rVV10": 0.02}}, {"quantity": "adsorption energy", "definition": "The energy of the path's start less that of the reactants apart. It's negative where the gas binds, before it reacts. Only places near the reacting sites were searched.", "eV": {"r²SCAN+rVV10": -2.97, "rev-vdW-DF2": -2.44, "RPBE": -0.81}, "agreement": "The slab's 2 methods with dispersion agree on the sign, and span 0.53 eV, or 18% of r²SCAN+rVV10's value. RPBE, without dispersion, has the same sign as r²SCAN+rVV10."}, {"quantity": "reaction energy, with further reactions", "definition": "The energy of the path's end less that of the reactants apart. It's negative where the step releases energy. The product is the minimum in which this path ends, and may not be the lowest. It isn't that of the equation as written, since other bonds have changed too (in the path's end, Ta50–H67, Ta50–H68, Ta51–Si65, Ta51–H68, Ta55–H68, Ta61–H67, Ta62–Si65, Ta62–H67 and 1 more formed, and Si65–H67 and Si65–H68 parted).", "eV": {"r²SCAN+rVV10": -4.47, "rev-vdW-DF2": -3.67, "RPBE": -1.83}, "agreement": "The slab's 2 methods with dispersion agree on the sign, and span 0.80 eV, or 18% of r²SCAN+rVV10's value. RPBE, without dispersion, has the same sign as r²SCAN+rVV10."}, {"quantity": "reaction energy to the lowest product found", "definition": "The same equation's energy, to the lowest product of a separate search over sites and conformers, which a learned potential proposed and DFT relaxed. No path to that product was calculated. This case's series take this value. Its route or site, before it relaxed: with the molecule's Si brought to a Ta atom bonded to ten Ta, and its N to a Ta atom bonded to ten Ta. In it Si65 is bonded to H66, H67, H68, Ta49, Ta50 and Ta61; N72 is bonded to C73, C70, Ta53 and Ta57.", "eV": {"r²SCAN+rVV10": -3.6, "rev-vdW-DF2": -2.9, "RPBE": -1.15}, "agreement": "The slab's 2 methods with dispersion agree on the sign, and span 0.70 eV, or 19% of r²SCAN+rVV10's value. RPBE, without dispersion, has the same sign as r²SCAN+rVV10."}], "rate_constants": {"about": "log₁₀ of rates in s⁻¹ over one saddle at one site, by harmonic transition-state theory. Each takes its method's energies, and r²SCAN+rVV10's quantum vibrations of the atoms that the zero-point terms cover, with those under 50 cm⁻¹ raised to that. The spread is that of the methods with dispersion. It isn't the whole error, since tunnelling, other paths, anharmonic motion and the other atoms' entropy are left out. None is given where a barrier is too low for the theory, or from a molecule that the method binds by under 3kT. They haven't been checked against measurements, and aren't rates of growth or etching.", "tables": [{"of": "From the path's start over the saddle. The molecule can desorb instead, so this doesn't rank gases by how readily they react.", "rates": [{"celsius": 100, "log10_per_second": {"r²SCAN+rVV10": 10.6, "rev-vdW-DF2": 10.5, "RPBE": 10.5}, "spread_in_decades": 0.1}, {"celsius": 200, "log10_per_second": {"r²SCAN+rVV10": 11.1, "rev-vdW-DF2": 11.1, "RPBE": 11.0}, "spread_in_decades": 0.0}, {"celsius": 300, "log10_per_second": {"r²SCAN+rVV10": 11.5, "rev-vdW-DF2": 11.4, "RPBE": 11.4}, "spread_in_decades": 0.1}, {"celsius": 400, "log10_per_second": {"r²SCAN+rVV10": 11.7, "rev-vdW-DF2": 11.6, "RPBE": 11.6}, "spread_in_decades": 0.1}]}]}, "states": {"about": "All of these are r²SCAN+rVV10's, unless a key names another method. An atom's number is its place in the cell, and a bonded neighbour is any atom within about 1.3 times the sum of the covalent radii, which at a saddle can be a mere contact. Energies count from the surface before the step, with any arriving gas far away. An imaginary wavenumber is from DFT's curvature along a direction that the optimiser's model gave, so its size is a lower limit. Stiff vibrations are the harmonic ones above 1300 cm⁻¹, of the atoms around the reacting bonds alone. Where a molecule has no bound empty level, its LUMO is a state of its box. A d band's centre is taken from 10 eV below the Fermi level to 5 eV above. The dipole is the whole cell's, and is positive where its positive end is on top.", "in_order": [{"state": "the surface before the step", "is": "a minimum", "bonded_neighbours_Å": {"Ta50": "10 Ta at 2.78 to 3.30"}, "bader_charges_e": {"Ta50": -0.13}, "work_function_eV": 4.98, "d_band_centres_from_the_fermi_level_eV": {"Ta50": 0.65}, "dipole_e_Å": 0.04}, {"state": "the arriving gas", "is": "a molecule of SiC₆H₁₇N", "lengths_Å": {"Si65–N72": 1.72}, "stiff_vibrations_per_cm": [1373, 1407, 2146, 2210, 2216, 3000, 3028], "bonded_neighbours_Å": {"Si65": "H67 1.48, H68 1.48, H66 1.49, N72 1.72", "N72": "C70 1.47, C73 1.47, Si65 1.72"}, "bader_charges_e": {"Si65": 2.9, "N72": -1.54}, "homo_lumo_gap_eV": {"r²SCAN+rVV10": 4.97}}, {"state": "the path's start", "is": "a minimum", "energy_eV": -2.97, "lengths_Å": {"Si65–N72": 1.89, "Si65–Ta50": 2.79, "N72–Ta50": 2.34}, "stiff_vibrations_per_cm": [1326, 1386, 1504, 1615, 2155, 2926, 3041], "bonded_neighbours_Å": {"Ta50": "N72 2.34, Si65 2.79, 10 Ta at 2.85 to 3.46", "Si65": "H66 1.49, H68 1.68, H67 1.69, N72 1.89, Ta62 2.62, Ta51 2.63, Ta50 2.79", "N72": "C73 1.52, C70 1.53, Si65 1.89, Ta50 2.34"}, "bader_charges_e": {"Ta50": 0.36, "Si65": 1.77, "N72": -1.4, "sum over the atoms from the gas": -1.05}, "work_function_eV": 3.77, "dipole_e_Å": 0.85, "other_bonds_since_the_reactants": "Ta51–Si65, Ta51–H68, Ta62–Si65 and Ta62–H67 formed"}, {"state": "the saddle", "is": "a saddle", "energy_eV": -2.77, "lengths_Å": {"Si65–N72": 2.41, "Si65–Ta50": 2.8, "N72–Ta50": 2.13}, "imaginary_wavenumber_per_cm": 120, "stiff_vibrations_per_cm": [1310, 1383, 1554, 1598, 2208, 2861, 3032], "bonded_neighbours_Å": {"Ta50": "N72 2.13, Si65 2.80, 10 Ta at 2.89 to 3.54", "Si65": "H66 1.48, H67 1.69, H68 1.71, Ta62 2.55, Ta51 2.55, Ta50 2.80, Ta63 3.17", "N72": "C73 1.50, C70 1.51, Ta50 2.13"}, "bader_charges_e": {"Ta50": 0.53, "Si65": 1.25, "N72": -1.2, "sum over the atoms from the gas": -1.32}, "work_function_eV": 3.79, "dipole_e_Å": 0.83, "other_bonds_since_the_reactants": "Ta49–H89, Ta51–Si65, Ta51–H68, Ta62–Si65, Ta62–H67 and Ta63–Si65 formed"}, {"state": "the path's end", "is": "a minimum", "energy_eV": -4.47, "lengths_Å": {"Si65–N72": 4.22, "Si65–Ta50": 3.06, "N72–Ta50": 2.42}, "stiff_vibrations_per_cm": [1393, 1485, 2120, 2701, 3043], "bonded_neighbours_Å": {"Ta50": "H68 2.04, H67 2.07, N72 2.42, 10 Ta at 2.87 to 3.44, Si65 3.06", "Si65": "H66 1.50, Ta62 2.52, Ta51 2.53, Ta63 2.67, Ta50 3.06", "N72": "C73 1.50, C70 1.51, Ta54 2.22, Ta50 2.42"}, "bader_charges_e": {"Ta50": 0.79, "Si65": -0.02, "N72": -1.22, "sum over the atoms from the gas": -2.59}, "work_function_eV": 3.91, "dipole_e_Å": 0.76, "other_bonds_since_the_reactants": "Ta49–H89, Ta50–H67, Ta50–H68, Ta51–Si65, Ta51–H68, Ta54–N72, Ta55–H68, Ta55–H79 and 4 more formed, and Si65–H67 and Si65–H68 parted"}]}, "structures": {"about": "Positions in Å of the reacting groups and the atoms that hold them, with the vacuum along +z. The slab is periodic in its plane, so two bonded atoms may be printed a cell apart. The minima and saddles are r²SCAN+rVV10's.", "the path's start": "Ta49 3.84 5.32 12.96; Ta50 2.93 8.02 13.13; Ta51 1.88 10.76 12.99; Ta54 5.76 8.05 12.86; Ta55 4.77 10.78 12.86; Ta61 0.93 5.35 12.88; Ta62 0.01 8.10 12.96; Ta63 -0.99 10.77 12.88; Si65 1.22 9.20 15.00; H66 0.56 9.57 16.28; H67 0.29 7.81 14.79; H68 2.04 10.66 14.88; C69 5.18 8.44 16.28; C70 3.84 9.13 16.06; C71 3.39 9.85 17.33; N72 2.77 8.22 15.47; C73 2.63 7.00 16.37; C74 1.21 6.54 16.71; C75 3.43 5.80 15.89; H76 5.16 7.73 17.12; H77 5.52 7.89 15.39; H78 5.93 9.20 16.50; H79 4.00 9.90 15.30; H80 3.13 9.15 18.13; H81 2.53 10.49 17.14; H82 4.21 10.48 17.68; H83 3.07 7.31 17.32; H84 0.72 6.05 15.86; H85 0.57 7.35 17.05; H86 1.29 5.80 17.51; H87 4.44 6.05 15.57; H88 3.49 5.04 16.66; H89 2.86 5.30 15.06", "the saddle": "Ta49 3.85 5.30 12.97; Ta50 2.89 8.01 13.25; Ta51 1.90 10.78 12.94; Ta54 5.78 8.03 12.86; Ta55 4.77 10.78 12.87; Ta61 0.96 5.35 12.86; Ta62 -0.02 8.06 12.93; Ta63 -0.99 10.78 12.90; Si65 1.04 9.34 14.87; H66 0.74 9.54 16.30; H67 0.08 7.95 14.80; H68 2.11 10.67 14.81; C69 5.36 8.39 16.24; C70 4.00 9.03 15.97; C71 3.51 9.77 17.21; N72 3.01 8.06 15.38; C73 2.82 6.90 16.32; C74 1.38 6.47 16.57; C75 3.62 5.68 15.89; H76 5.34 7.70 17.08; H77 5.74 7.83 15.37; H78 6.09 9.18 16.46; H79 4.16 9.79 15.19; H80 3.22 9.09 18.01; H81 2.65 10.40 16.98; H82 4.31 10.40 17.58; H83 3.22 7.23 17.28; H84 0.91 6.06 15.67; H85 0.76 7.29 16.93; H86 1.39 5.69 17.33; H87 4.64 5.92 15.57; H88 3.69 4.94 16.69; H89 3.06 5.14 15.09", "the path's end": "Ta49 3.81 5.29 12.83; Ta50 2.84 8.13 13.19; Ta51 1.93 10.86 12.90; Ta54 5.71 8.06 13.06; Ta55 4.78 10.78 12.85; Ta61 0.99 5.37 12.89; Ta62 -0.06 7.98 12.92; Ta63 -1.00 10.78 12.93; Si65 0.64 9.63 14.69; H66 0.71 9.55 16.18; H67 1.30 7.00 13.97; H68 3.30 10.00 13.89; C69 6.33 9.08 16.36; C70 4.96 9.22 15.68; C71 3.95 9.80 16.65; N72 4.51 7.98 14.93; C73 4.41 6.89 15.96; C74 2.98 6.59 16.42; C75 5.10 5.60 15.56; H76 6.25 8.65 17.36; H77 7.01 8.47 15.77; H78 6.78 10.07 16.46; H79 5.13 10.00 14.90; H80 3.79 9.12 17.49; H81 2.99 10.00 16.17; H82 4.33 10.74 17.05; H83 4.95 7.24 16.84; H84 2.44 6.02 15.67; H85 2.42 7.51 16.61; H86 3.01 6.00 17.34; H87 6.12 5.80 15.16; H88 5.23 4.94 16.43; H89 4.50 4.94 14.89"}, "notes_on_the_results": {"doubts": ["By the path's end, Ta50–H67, Ta50–H68, Ta51–Si65, Ta51–H68, Ta55–H68, Ta61–H67, Ta62–Si65, Ta62–H67 and 1 more formed, and Si65–H67 and Si65–H68 parted too. The equation doesn't show that, and the energies include it.", "Another proposed path, which might be lower, came to nothing in DFT. It reacted in another way first.", "One of the potential's lowest adsorbed complexes reacted as DFT relaxed it, by this step or another, so there may be a way with no barrier, or a deeper well before the saddle."]}, "run_times": ["search for the step's paths with the learned potential PET-MAD and D3(BJ) (89 atoms): 3,372 s on 16 vCPUs (AMD EPYC).", "first guesses at the step's saddles with the learned potential PET-MAD and D3(BJ) (89 atoms): 457 s on 16 vCPUs (AMD EPYC).", "searches for saddles and their ends with a learned potential, and not DFT, 3 runs (89 atoms): 15 to 297 s each on one shared H100.", "turning groups about their bonds, with no energies: 3 s on 4 vCPUs (AMD EPYC).", "relaxations with a learned potential, and not DFT, 2 runs (89 atoms): 61 to 66 s each on one shared H100.", "checks of the proposed structures with the learned potential PET-MAD and D3(BJ) (89 atoms): 93 s on 8 vCPUs (AMD EPYC).", "r²SCAN+rVV10 relaxation in our DFT code, with the learned potential PET-MAD choosing the steps, 7 runs (64 to 89 atoms): 187 to 1,698 s each on 16 vCPUs (AMD EPYC, Intel Xeon).", "r²SCAN+rVV10 single point in our DFT code, with a search for lower electronic states, 10 runs (64 to 89 atoms): 1,110 to 4,096 s each on 16 vCPUs (AMD EPYC, Intel Xeon, Intel Xeon 6975P-C, Intel Xeon Platinum 8488C).", "r²SCAN+rVV10 relaxation of a molecule in our DFT code, with the learned potential PET-MAD choosing the steps (25 atoms): 37 s on 8 vCPUs (AMD EPYC).", "r²SCAN+rVV10 single point of a molecule in our DFT code, with a search for lower electronic states (25 atoms): 50 s on 8 vCPUs (AMD EPYC).", "r²SCAN+rVV10 search for saddles and their ends in our DFT code, with the learned potential PET-MAD choosing the steps (89 atoms): 41,818 s on 16 vCPUs (Intel Xeon).", "search for the lowest product with the learned potential PET-MAD and D3(BJ) (89 atoms): 353 s on 16 vCPUs (AMD EPYC).", "rev-vdW-DF2 single point in our DFT code, with a search for lower electronic states, 2 runs (64 to 89 atoms): 635 to 781 s each on 16 vCPUs (AMD EPYC).", "RPBE single point in our DFT code, with a search for lower electronic states, 2 runs (64 to 89 atoms): 1,352 to 1,653 s each on 16 vCPUs (Intel Xeon).", "rev-vdW-DF2 single point of a molecule in our DFT code, with a search for lower electronic states (25 atoms): 27 s on 8 vCPUs (AMD EPYC).", "RPBE single point of a molecule in our DFT code, with a search for lower electronic states (25 atoms): 16 s on 8 vCPUs (AMD EPYC).", "rev-vdW-DF2 single points on 3 structures in our DFT code, with a search for lower electronic states (89 atoms): 3,314 s on 16 vCPUs (Intel Xeon).", "RPBE single points on 3 structures in our DFT code, with a search for lower electronic states (89 atoms): 1,885 s on 16 vCPUs (AMD EPYC).", "r²SCAN+rVV10 force constants by finite differences in our DFT code, 4 runs (64 to 89 atoms): 456 to 7,958 s each on 16 vCPUs (AMD EPYC, Intel Xeon, Intel Xeon Platinum 8488C).", "r²SCAN+rVV10 force constants by finite differences in our DFT code (25 atoms): 372 s on 8 vCPUs (AMD EPYC)."]}